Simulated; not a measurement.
{"formula": "SbSI", "space_group": "Pnma", "property": "relaxed structure and ground state", "method": {"name": "rVV10", "program": "VASP 6.6.1", "in_general": "The crystal is relaxed with density functional theory in VASP, a plane-wave PAW code, using rVV10, a nonlocal van der Waals functional, with spin. DFT starts from a learned potential's guess (PET-MAD or PET-OMat) where that lies near the starting structure, and from the starting structure too where the guess goes far. A few collinear magnetic orders are tried wherever a moment survives, and the relaxation keeps the starting symmetry unless such an order lowers it. All this is at 0 K, for perfectly ordered crystals, without zero-point energy, spin–orbit coupling or a Hubbard U. VASP gives the energies, forces and stresses, and our own optimiser moves the atoms and the cell, with the stress corrected for the finite cutoff.", "caveats": ["Spin–orbit coupling, which is left out, may narrow this gap. In our tests on 207 iodides, pooled over methods from PBE and r²SCAN to hybrids and G₀W₀, it took 0.2 eV off the gap in the median, and up to 0.5."]}, "values": {"volume_Å3_per_atom": 31.08, "density_g_per_cm3": 5.0, "formation_energy_eV_per_atom": -0.348, "band_gap_eV": 1.46, "least_direct_gap_eV": 1.53, "magnetic_order": "none"}, "structure": {"cell": {"a": 8.65, "b": 4.15, "c": 10.388}, "sites": [["Sb", "4c", 0.1202, 0.25, 0.1236], ["S", "4c", 0.3426, 0.25, 0.4545], ["I", "4c", 0.0095, 0.25, 0.6705]], "relaxed_in": "rVV10", "starting_structure": "a measured one from the Crystallography Open Database", "before_relaxation": {"space_group": "Pnma", "cell": {"a": 8.52, "b": 4.1, "c": 10.13}, "sites": [["Sb", "4c", 0.1189, 0.25, 0.1243], ["S", "4c", 0.3404, 0.25, 0.4502], ["I", "4c", 0.008, 0.25, 0.6724]]}}, "measured": ["Measured at an unlisted temperature: a = 8.520 Å, b = 4.100 Å and c = 10.130 Å (Kikuchi et al., Journal of the Physical Society of Japan 23, 337, 1967; COD 1537520). The relaxed volume is 5.4% larger. In the measured cell, the relaxed fractional coordinates put every atom within 0.05 Å of its measured place."], "notes_on_the_results": {"notes": ["Relaxed SbSI: space group Pnma, 12 atoms in the primitive cell, 31.08 Å³ per atom, 5.00 g/cm³", "Neighbours: Sb has 3 S (1 at 2.53 and 2 at 2.74 Å) and 2 I at 3.18 Å. S has 3 Sb (1 at 2.53 and 2 at 2.74 Å). I has 2 Sb at 3.18 Å (81° apart). The shortest Sb–Sb distance is 3.90 Å.", "The strongest bonds, judged by their lengths, form chains, and the shortest contact between those is S–I at 3.65 Å.", "Formation energy: −0.348 eV per atom, from rhombohedral Sb (space group R-3m), orthorhombic S₈ (space group Fddd) and solid I₂ (space group Cmce).", "Magnetism: no moments survive from a start with parallel spins.", "Band gap (rVV10): 1.46 eV, indirect, from a point near k = (0.5, 0.14, 0) to a point near k = (0.33, 0, 0.44). The least direct gap is 1.53 eV, at a point near k = (0.28, 0, 0.42). Spin–orbit coupling, which is left out, may narrow this gap. In our tests on 207 iodides, pooled over methods from PBE and r²SCAN to hybrids and G₀W₀, it took 0.2 eV off the gap in the median, and up to 0.5. Here k is in the reciprocal axes of the conventional cell."]}, "run_times": {"this_calculation": ["VASP, rVV10 single point (12 atoms, 12 k-points, spin-polarised, light settings): 81 s on 16 vCPUs (Intel Xeon).", "The learned potential PET-OMat, finite-difference Hessian to precondition DFT's relaxation, 2 runs (12 atoms): 8 s each on 4 vCPUs (AMD EPYC).", "VASP, rVV10 relaxation, 2 runs (12 atoms): 3.0 min (60 k-points, 3 steps) and 4.4 min (12 k-points, 6 steps) on 16 vCPUs (AMD EPYC).", "VASP, rVV10 single point with band energies (12 atoms, 36 k-points, bands at 171 k-points): 4.6 min on 16 vCPUs (AMD EPYC).", "Together these used 3.6 vCPU-hours."]}}